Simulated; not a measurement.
{"formula": "PuOCl", "space_group": "R-3m", "property": "relaxed structure and formation energy", "method": {"name": "r²SCAN+rVV10", "program": "dft", "known_error": "On compounds of Pa to Cm in our tests, with or without rVV10, it missed over 50 measured formation enthalpies by 0.07 to 0.08 eV per atom and 147 volumes by 2.2% on average."}, "notes": ["A learned potential took the relaxation's first steps, and DFT finished it. No distortion of lower symmetry was looked for, except any that an order of spins or orbitals brings, so the crystal may be unstable against one.", "The values with spin–orbit coupling rest on a further run, with no atom moved and the spins started along c. All the others leave it out. With Pa to Cm we haven't tested the coupling's effect on the formation energy against measurement, and it can differ much between functionals and between programs.", "The hull is built from a list of measured and predicted phases of these elements, in the same method. Most of those were relaxed by a learned potential and then loosely by DFT, which in a few left the potential's cell as it was.", "In our tests the cohesive energies of Th to Cm missed by up to 1 eV per atom.", "The density takes Pu's mass number as 244.", "The formation energy is relative to distorted δ-Pu (not its usual form, antiferromagnetic in r²SCAN+rVV10, unlike the real metal), O₂ molecules and Cl₂ molecules.", "A partly filled 5f shell has several states in r²SCAN, and a calculation can end in one that is up to 0.1 eV per atom above the lowest, with another gap and another ranking of the magnetic orders.", "The moments on plutonium are the spins alone, without the orbital moment, which opposes the spin and is usually as large or larger. The real moments on plutonium, and their order, may be quite different, or they may vanish. With five 5f electrons plutonium's real moment is about 1 μB at most, and with six it is zero, so a larger spin here doesn't mean a larger real moment.", "Plutonium has no stable isotope, so this crystal is radioactive.", "With spin–orbit coupling a gap in r²SCAN+rVV10 is usually too narrow, so it needn't be nearer the real one than the gap without.", "r²SCAN+rVV10 can choose the wrong magnetic order, or give one to a crystal that really has none."], "structure": {"cell": {"a": 3.93, "c": 28.074}, "sites": [["Pu", "6c", 0, 0, 0.2195], ["O", "6c", 0, 0, 0.1363], ["Cl", "6c", 0, 0, 0.385]], "relaxed_in": "r²SCAN+rVV10", "before_relaxation": {"source": "a calculated one from the Alexandria database", "space_group": "R-3m", "cell": {"a": 3.908, "c": 29.882}, "sites": [["Pu", "6c", 0, 0, 0.2157], ["O", "6c", 0, 0, 0.1379], ["Cl", "6c", 0, 0, 0.3917]]}}, "values": {"formation_energy_eV_per_atom": -3.112, "energy_above_hull_meV_per_atom": 63, "cohesive_energy_eV_per_atom": 5.73, "band_gap_eV": 0.71, "gap_is_direct": true, "least_direct_gap_eV": 0.71, "density_g_per_cm3": 7.84, "volume_Å3_per_atom": 20.86, "magnetic_order": "antiferromagnetic", "kind_of_order_is_decided_in_this_method": true, "net_moment_μB_per_formula_unit": 0.0, "formation_energy_with_spin_orbit_eV_per_atom": -3.073, "band_gap_with_spin_orbit_eV": 0.0, "dimensions_of_bonding": 2, "is_polar": false, "nearest_neighbours_Å": {"Pu–O": 2.34, "Pu–Cl": 2.86}, "neighbours": {"Pu": "4 O (1 at 2.34 and 3 at 2.36 Å) and 3 Cl at 2.86 Å", "O": "4 Pu (1 at 2.34 and 3 at 2.36 Å)", "Cl": "3 Pu at 2.86 Å"}, "shortest_distances_of_other_pairs_Å": {"Pu–Pu": 3.74}, "lowest_mixture_of_other_formulas": [{"formula": "Pu2Cl5", "space_group": "C2/c", "share_of_atoms": 0.467, "formation_energy_eV_per_atom": -2.505, "structure_is_from": "OQMD"}, {"formula": "Pu5O9", "space_group": "P-1", "share_of_atoms": 0.311, "formation_energy_eV_per_atom": -3.589, "structure_is_by_analogy": true}, {"formula": "Pu2O3", "space_group": "Ia-3", "share_of_atoms": 0.222, "formation_energy_eV_per_atom": -3.442, "structure_is_from": "the Materials Project"}], "energy_above_that_mixture_meV_per_atom": -62}, "measured": ["Measured on PuOCl (tetragonal, P4/nmm): density 8.82 g/cm³.", "Measured on PuOCl (tetragonal, PbFCl type, P4/nmm): density 8.81 g/cm³.", "Measured on PuOCl (P4/nmm): formation enthalpy -222.7 kcal/mol (298 K).", "Measured on PuOCl (P4/nmm): formation enthalpy -219.7 kcal/mol (298 K).", "Measured on PuOCl (tetragonal, P4/nmm): formation enthalpy -223.6 kcal/mol, or -3.232 eV/atom.", "Measured on PuClO (P4/nmm): volume 18.22 Å³/atom (diffraction)."], "notes_on_the_results": {"notes": ["Through its 4 O and 3 Cl, Pu shares edges with 9 Pu.", "The strongest bonds, judged by their lengths, form layers, and the shortest contact between those is Cl–Cl at 3.68 Å.", "The crystal lies 63 meV per atom above another structure of this formula, a measured one (COD 9009179) in space group P4/nmm. That structure has a formation energy of −3.175 eV per atom and 18.0 Å³ per atom, and is listed with 6 atoms in its primitive cell. On its own mesh of k-points, that structure's gap is 0.4 eV in r²SCAN+rVV10 (a full calculation may find another magnetic order, and a gap that differs by about 1 eV).", "A distortion to a lower symmetry strains the crystal by up to 0.3% and shifts atoms by up to 0.02 Å, which is averaged out in the structure that is given. Before that averaging, Pu has 4 O at 2.33 to 2.37 Å.", "The band gap is direct, at a point near k = (0.37, 0.26, 0.4). The valence bands are as high at a point near k = (0.26, 0.24, 0.95), to within 0.01 eV. r²SCAN puts the filled 5f levels of plutonium too high and the empty ones too low, so the real gap may be much wider than r²SCAN's, as it was by 1.5 to 2 eV in our tests of three dioxides. Here k is in the reciprocal axes of the conventional cell.", "With spin–orbit coupling any gap is at most 0.05 eV."]}, "run_times": {"relaxation_and_ground_state": ["The learned potential PET-OMat, first guess at the structure, which DFT may not use (6 atoms): 7 s on 4 vCPUs (Intel Xeon).", "r²SCAN+rVV10 single point, 6 runs (spin-polarised): from 14 s (6 atoms, 200 k-points, light settings) to 32 s (12 atoms, 100 k-points, light settings) on 4 vCPUs (Intel Xeon), summing to 2.2 min.", "r²SCAN+rVV10 single point, 10 runs (spin-polarised): from 29 s (12 atoms, 100 k-points, light settings) to 10 min (24 atoms, 64 k-points, light settings) on 16 vCPUs, summing to 28 min.", "r²SCAN+rVV10 relaxation, 10 runs (spin-polarised): from 28 s (6 atoms, 392 k-points, 2 steps) to 41 min (24 atoms, 128 k-points, 7 steps) on 16 vCPUs (Intel Xeon), summing to 76 min.", "r²SCAN+rVV10 relaxation (24 atoms, 128 k-points, spin-polarised, 12 steps): 60 min on 32 vCPUs (Intel Xeon).", "r²SCAN+rVV10 relaxation, with its SCF unconverged (24 atoms, 128 k-points, spin-polarised): 7.6 min on 16 vCPUs (Intel Xeon).", "r²SCAN+rVV10 single point with band energies, 2 runs (6 atoms, 288 k-points, spin-polarised): 95 s (bands at 31 k-points) and 2.5 min (bands at 289 k-points) on 16 vCPUs (Intel Xeon).", "r²SCAN+rVV10 single point with band energies (6 atoms, 120 k-points, bands at 14 k-points, spin-polarised): 2.6 min on 4 vCPUs (Intel Xeon).", "r²SCAN+rVV10+SOC single point with band energies (6 atoms, 120 k-points, bands at 14 k-points): 4.5 min on 16 vCPUs (Intel Xeon).", "Together these used 65 vCPU-hours."]}}